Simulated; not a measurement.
{"property": "core-level binding energies and their shifts (XPS)", "molecule": "pyrrole", "molecule_name": "pyrrole", "structure_from": "One conformer of a single free molecule, which r²SCAN+rVV10 in our DFT code relaxed from the learned potential OrbMol's. Some such vapours are largely dimers, and some of these compounds may never have been made.", "series": ["Core levels of aromatic rings, as free molecules, changing the ring"], "definition": "A binding energy is the energy that takes one electron out of that atom's core shell, with the other electrons relaxed and the nuclei held, as in the main line of an X-ray photoelectron spectrum (XPS). It counts from the vacuum level. A shift is this line less the other, so that a positive one is a higher binding energy. Its initial-state part is the change in the depth of the shell's Kohn–Sham level without a hole, and its final-state part is the rest, which is negative where the hole is better screened. Satellites, multiplets and vibrations are left out.", "method": "Plane-wave PAW DFT in VASP 6.6.1, in r²SCAN, HSE06, RPBE and PBEsol, all on that one structure, with a cutoff of 450 eV, real-space projectors, Gaussian smearing of 0.05 eV and a cube 15 Å wide, with the Coulomb kernel cut off. The PAW files are C, N_GW and H. Each energy is the difference of two self-consistent total energies, with and without the hole (ΔSCF). The hole is spherical and has no spin, and the rest of the core is frozen. The runs have no spin. The electron leaves the molecule. With a hole the bands' fillings are held, with few or no empty bands, so VASP's warnings of too few bands and of their order are expected. The energy is minimised until a step gains under 3 meV, or for at most 40 steps (twice, if those still gain over 30), in PBEsol from the ground state's orbitals, and then in each other functional from the last one's. That aims at the state which grows out of the ground state, though where the hole pulls an empty level down, electrons can drift into it. Charges are Bader's, from critic2, and count the hole's own. They're only a rough guide to a shift, since a hole makes its atom's basin swell, and the border between two atoms of one element moves easily.", "scale": "The calculation gives only differences, so each functional is made to match one measured line of each element, which no shift depends on: C 1s at 290.84 eV in CH4 gas (as given by Wang and Chong, 2025); N 1s at 405.52 eV in NH3 gas (as given by Jana and Herbert, 2023).", "known_errors": "Our lab check was on free molecules. r²SCAN missed 90 measured shifts between two gases or two atoms of one by 0.14 eV on average, or 7% of their mean size (HSE06 by 0.16 eV, RPBE by 0.21 eV and PBEsol by 0.17 eV), and by 0.8 at most, and had the right sign in 86 of the 86 of 0.2 eV or more. That met our own marks. On the molecules by which we chose the PAW files, r²SCAN's shifts differed on average from those of all-electron PySCF, whose whole core relaxes, by 0.05 eV for C (1%; 10 molecules; 0.03 eV in the final-state part alone) and 0.04 eV for N (1%; 8 molecules; 0.02 eV in the final-state part alone). A line also depends on its structure: bonds 0.02 Å shorter moved one molecule's Hf 4f by 0.22 eV.", "second_code": "PySCF repeated the shifts on the same structures, also with a spherical hole that has no spin, but always in the line's own shell, and with the whole core relaxed. Its r²SCAN has all electrons, scalar relativity (X2C), and Dyall's triple-zeta basis, with its core functions on the hole's atom. That missed 84 of our check's measured shifts by 0.14 eV on average, or 7%, where VASP's r²SCAN missed them by 0.13. Its CCSD(T) correlates the valence of a Hartree–Fock state, in which our own script holds the hole as a fixed potential. It has no relativity, and def2-TZVP, which is uncontracted on the hole's atom. That missed 59 of our check's measured shifts by 0.07 eV on average, or 3%, where VASP's r²SCAN missed them by 0.10.", "lines": [{"line": "C 1s", "atom": "C1", "which_is": "C bonded to H and 2 C", "atoms_like_it_with_itself": 2, "bond_lengths_ang": {"H": [1.08], "C": [1.37, 1.42]}, "binding_energy_eV": {"r²SCAN": 289.88, "HSE06": 289.93, "RPBE": 289.81, "PBEsol": 289.98}, "shifts": [{"from": "free CH4's C bonded to 4 H", "eV": {"r²SCAN": -0.96, "HSE06": -0.91, "RPBE": -1.03, "PBEsol": -0.86}, "initial-state_part_in_r²SCAN_eV": 0.1, "final-state_part_in_r²SCAN_eV": -1.06}], "that_shift_in_PySCF": {"eV": {"r²SCAN": -0.98, "CCSD(T)": -0.99}}, "in_r²SCAN": {"bader_charge_without_and_with_the_hole_e": [-0.08, -1.21]}}, {"line": "C 1s", "atom": "C2", "which_is": "C bonded to H, N and C", "atoms_like_it_with_itself": 2, "bond_lengths_ang": {"H": [1.08], "N": [1.37], "C": [1.37]}, "binding_energy_eV": {"r²SCAN": 290.76, "HSE06": 290.81, "RPBE": 290.67, "PBEsol": 290.84}, "shifts": [{"from": "free CH4's C bonded to 4 H", "eV": {"r²SCAN": -0.08, "HSE06": -0.03, "RPBE": -0.17, "PBEsol": 0.0}, "initial-state_part_in_r²SCAN_eV": 1.06, "final-state_part_in_r²SCAN_eV": -1.14}], "that_shift_in_PySCF": {"eV": {"r²SCAN": -0.11, "CCSD(T)": -0.05}}, "in_r²SCAN": {"bader_charge_without_and_with_the_hole_e": [0.35, -0.74]}}, {"line": "N 1s", "atom": "N3", "which_is": "N bonded to H and 2 C", "atoms_like_it_with_itself": 1, "bond_lengths_ang": {"H": [1.0], "C": [1.37, 1.37]}, "binding_energy_eV": {"r²SCAN": 406.17, "HSE06": 406.18, "RPBE": 406.09, "PBEsol": 406.24}, "shifts": [{"from": "free NH3's N bonded to 3 H", "eV": {"r²SCAN": 0.65, "HSE06": 0.66, "RPBE": 0.57, "PBEsol": 0.72}, "initial-state_part_in_r²SCAN_eV": 1.88, "final-state_part_in_r²SCAN_eV": -1.23}], "that_shift_in_PySCF": {"eV": {"r²SCAN": 0.66, "CCSD(T)": 0.63}}, "in_r²SCAN": {"bader_charge_without_and_with_the_hole_e": [-1.34, -1.22]}}], "agreement_of_the_functionals": {"shifts_whose_sign_they_agree_on": 2, "shifts_whose_sign_they_disagree_on": 0, "other_shifts_within_0.1_eV_of_zero_in_one_or_more": 1, "their_mean_span": "0.17 eV, or 29% of the shifts' mean size"}, "structure": {"about": "In Å. The atoms with lines are numbered.", "atoms": ["C1 0.00 0.00 0.00", "C2 -2.06 -0.86 0.29", "N3 -2.14 0.51 0.28", "C -0.74 -1.20 0.12", "C -0.89 1.04 0.10", "H -0.35 -2.21 0.08", "H 1.06 0.09 -0.14", "H -0.74 2.11 0.06", "H -2.98 1.04 0.38", "H -2.94 -1.47 0.42"]}, "run_times": ["a molecule's ground state and core hole in PySCF, in r²SCAN, 3 runs (10 atoms): 94 to 115 s each on 16 vCPUs (AMD EPYC, Intel Xeon).", "a molecule's ground state and core hole in PySCF, in CCSD(T), 3 runs (10 atoms): 248 to 401 s each on 16 vCPUs (AMD EPYC, Intel Xeon)."]}